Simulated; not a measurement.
{"material": "amorphous Si₅₉Al₄₁ oxide", "nominal_atomic_percent": {"Al": 14.67, "O": 64.22, "Si": 21.11}, "how_its_cells_were_made": "The learned potential PET-MAD-S 1.6 cooled 6 melts of about 100 atoms (starting temperature 3700 to 4400 K) at 82 to 97 K/ps, with its pressure corrected to DFT's, to 45% of their starting temperature, and then to 300 K in a few ps. VASP, in r²SCAN+rVV10 without spin, then relaxed each glass's atoms and volume at 0 K. Springs kept the hot anions from pairing. So fast a quench leaves more disorder than a real glass has, and the composition may really crystallise or unmix.", "cell": "Number 6 of 6. One cell's values scatter about the glass's.", "atoms_in_the_cell": {"Al": 16, "O": 66, "Si": 21}, "structure": {"method": "A learned potential's quench, last relaxed in r²SCAN+rVV10 by our DFT code.", "cubic_cell_side_angstrom": 11.031, "positions_angstrom": {"Al": [[8.62, 6.41, 7.52], [5.91, 0.07, 7.16], [0.98, 3.78, 6.38], [2.95, 10.99, 5.6], [7.16, 4.61, 9.57], [2.42, 9.75, 2.85], [3.52, 6.84, 2.04], [10.5, 5.1, 4.68], [7.94, 0.48, 4.6], [9.15, 2.56, 6.28], [9.75, 1.81, 0.69], [6.1, 2.45, 6.01], [10.84, 8.19, 8.44], [9.42, 0.14, 7.5], [1.03, 3.81, 11.03], [3.74, 9.62, 8.25]], "O": [[10.66, 2.72, 10.31], [1.25, 10.46, 5.75], [3.58, 8.78, 9.84], [9.22, 0.84, 5.83], [5.78, 1.85, 7.67], [7.03, 7.65, 3.09], [3.55, 8.38, 7.01], [5.34, 8.03, 5.12], [10.05, 6.73, 8.36], [9.27, 2.09, 7.99], [5.66, 9.7, 8.35], [6.49, 5.72, 4.89], [4.39, 5.74, 9.52], [2.38, 0.3, 2.24], [9.18, 0.31, 0.02], [2.04, 2.61, 0.74], [4.69, 7.25, 0.6], [3.22, 8.62, 1.71], [4.67, 6.45, 3.2], [4.93, 3.35, 5.28], [6.09, 3.31, 9.78], [1.4, 0.25, 10.88], [10.39, 3.54, 5.69], [10.76, 6.48, 3.33], [7.8, 9.29, 9.97], [10.89, 0.53, 8.72], [3.28, 1.33, 4.68], [8.97, 5.78, 5.71], [3.31, 9.54, 4.46], [8.53, 4.39, 3.63], [0.5, 4.25, 3.53], [8.0, 1.81, 3.51], [0.34, 9.13, 9.74], [2.62, 5.76, 7.59], [0.06, 4.84, 0.98], [8.58, 2.99, 1.23], [9.43, 8.51, 2.46], [3.8, 3.48, 8.41], [3.69, 3.41, 3.06], [7.59, 7.84, 7.71], [4.7, 10.3, 0.61], [2.69, 7.05, 5.14], [4.17, 10.86, 6.84], [1.01, 7.97, 6.99], [0.97, 8.86, 2.89], [7.42, 9.76, 1.46], [10.49, 8.51, 4.93], [11.01, 1.41, 1.78], [4.41, 1.25, 9.8], [6.73, 5.77, 10.76], [7.75, 10.59, 7.71], [2.22, 10.52, 8.45], [2.06, 6.05, 2.08], [7.9, 4.96, 8.13], [7.9, 9.92, 4.06], [6.69, 0.58, 10.79], [4.91, 1.92, 1.24], [0.78, 2.97, 7.91], [6.5, 0.78, 5.6], [10.23, 9.56, 7.27], [2.39, 3.6, 5.5], [1.94, 4.73, 9.89], [0.67, 5.58, 6.01], [6.33, 3.65, 2.52], [7.61, 3.42, 5.87], [4.53, 4.68, 0.93]], "Si": [[7.22, 9.19, 8.47], [3.14, 4.91, 8.89], [5.91, 6.97, 4.03], [10.7, 8.14, 3.35], [4.83, 3.39, 1.94], [7.81, 4.86, 5.02], [5.15, 0.77, 0.15], [4.97, 2.51, 8.95], [0.3, 9.24, 6.08], [4.06, 8.85, 0.3], [0.67, 5.33, 2.38], [1.47, 1.17, 1.23], [1.85, 6.6, 6.46], [3.51, 2.92, 4.62], [1.06, 10.56, 9.52], [7.87, 3.15, 2.65], [7.84, 10.49, 0.07], [7.92, 8.98, 2.78], [5.15, 5.8, 10.94], [3.78, 8.26, 5.45], [10.73, 2.19, 8.77]]}}, "density": {"method": "The volume that VASP's r²SCAN+rVV10 gave after the learned potential's quench.", "known_error": "It was 4% from the measured density (root mean square) in 45 oxide glasses and dense films.", "g_per_cm3": 2.57}, "thermal_conductivity": {"method": "Calculated by the harmonic theory of Allen and Feldman, in r²SCAN+rVV10 without spin, by our plane-wave PAW DFT code. That relaxed the cell's atoms again at its volume, to 0.003 eV/Å, and found its force constants by perturbation theory, at 500 eV and Γ. They were interpolated to 4×4×4 wavevectors, with the long-ranged forces of the Born charges. A mode's diffusivity sums its couplings to the others by the heat flux, and we gave that sum's delta function a Gaussian's standard deviation of 1.4 meV, which is four spacings of the lower half of the modes. The modes have Bose–Einstein statistics, and the structure is frozen at every temperature. Anharmonicity, the long free paths of sound waves, any electrons' heat and a film's interfaces are left out.", "known_error": "It usually reads low, and it failed its check on films. For about 55 bulk oxide glasses at room temperature, it gave a median 0.8 of the measured value, and 0.65 to 1.1 for eight in ten. About a quarter of those were measured as diffusivities, which we multiplied by our own heat capacities. For 19 oxide and nitride films the median was 0.8 too, but that range was 0.5 to 1.6, and it predicted the changes between one laboratory's films no better than assuming none. In–Zn and In–Ga–Zn oxides read 0.45 to 0.75, and no oxide of Hf or Zr could be checked. Other temperatures are nearly unchecked, and the cold values can be much lower still, as Si₃N₄'s was at 100 K.", "at_300_k_w_per_m_k": 0.995, "along_x_y_and_z_at_300_k_w_per_m_k": [0.923, 1.03, 1.03], "by_temperature_w_per_m_k": {"100 K": 0.47, "150 K": 0.673, "200 K": 0.816, "250 K": 0.919, "300 K": 0.995, "400 K": 1.1, "500 K": 1.16, "600 K": 1.2}}, "dielectric_response": {"method": "Perturbation theory in r²SCAN+rVV10 by our DFT code, on a shifted 2×2×2 mesh, with the ions' part from the harmonic modes at Γ. One soft mode can dominate that part in a cell.", "known_error": "These weren't themselves checked against measurements. In 356 oxide cells both constants were a median 2% above those of a method in VASP, whose static constant erred by about 25% against measured oxides. That one was 1.6 to 1.8 times too high for five of nine films with much La or Zr, and only 0.4 to 0.6 of the four highest measured constants, those of Nb₂O₅, SrTa₂O₆, LaLuO₃ and a bismuth borate.", "electronic_dielectric_constant": 2.41, "static_dielectric_constant": 5.45, "mean_born_charges_e": {"Al": 2.69, "O": -1.67, "Si": 3.21}}, "run_times": ["r²SCAN+rVV10 relaxation, perturbation theory with a field and Allen–Feldman sums in our DFT code (103 atoms): 398 s on 16 vCPUs (AMD EPYC)."]}